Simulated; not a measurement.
{"formula": "Ag2ZnSiO4", "space_group": "Pc", "property": "surface energy and band edges", "of": {"face": "(1 0 -1)", "terminations": ["O, with 2 O at 0.44 Å beneath it as cut", "O, with Ag2ZnSi at 1.60 Å beneath it as cut"]}, "method": {"name": "r²SCAN on a slab, with HSE06 for the band edges that are marked so", "program": "dft", "known_error": "In our tests on ten faces, ionisation energies were on average 0.4 eV off in HSE06 and 0.8 in r²SCAN, and up to 1.1 and 1.7 too low (MgO), and seven faces' affinities 0.3 and 0.4 eV off on average, and up to 0.9 and 1.2; the surface energy is untested."}, "notes": ["The cut breaks 10.5 Ag–O (2.32 to 2.52 Å) and 5.3 Zn–O (1.94 to 1.95 Å) bonds per nm², for the two new faces together.", "The slab's two sides differ, so its energy and stress are their means, and any pair of numbers is in the order of the terminations.", "The slab is bare and stoichiometric. A learned potential (PET-OMat) chose its cut and starting positions, from which r²SCAN relaxed it, with its middle held. A reconstruction may have been missed.", "The remaining notes are on the crystal's structure and ground state.", "r²SCAN puts Cu's and Ag's filled d levels too high, so such a compound's gap is typically 0.8 to 1.5 eV too narrow, and can close."], "caution": "Some of these results are doubtful; see the notes after them.", "structure": {"cell": {"a": 5.468, "b": 5.454, "c": 8.779, "beta": 127.53}, "sites": [["Ag", "2a", 0, 0.1992, 0], ["Ag", "2a", 0.2194, 0.2986, 0.7348], ["Zn", "2a", 0.4805, 0.1912, 0.4919], ["Si", "2a", 0.7337, 0.3117, 0.2436], ["O", "2a", 0.0643, 0.2892, 0.2812], ["O", "2a", 0.4735, 0.154, 0.0509], ["O", "2a", 0.6248, 0.4012, 0.7109], ["O", "2a", 0.7683, 0.2069, 0.4305]], "relaxed_in": "r²SCAN", "starting_structure": "a measured one from the Crystallography Open Database", "slab": {"atoms": 48, "thickness_A": 16.4, "surface_cell": {"a": 5.45, "b": 6.96, "gamma": 90.0}}}, "values": {"mean_surface_energy_J_per_m2": 0.82, "ionisation_energy_eV": [6.41, 6.37], "electron_affinity_eV": [5.36, 5.32], "ionisation_energy_hse06_eV": [7.22, 7.19], "electron_affinity_hse06_eV": [4.98, 4.95], "mean_tensile_surface_stress_averaged_over_directions_N_per_m": 1.6, "outer_atoms_move_out_from_slab_middle_A": [{"O": -0.25}, {"O": -0.63}]}, "ground_state": {"method": "r²SCAN", "program": "dft", "energy_above_hull_meV_per_atom": 15, "magnetic_order": "none"}, "notes_on_the_results": {"notes": ["Relaxing moves O atoms by up to 1.3 Å, so the values are of a face that has rearranged, and may no longer end as it was cut."]}, "run_times": {"this_property": ["The learned potential PET-OMat, first guess at the structure, which DFT may not use (16 atoms): 7 s on 4 vCPUs (AMD EPYC).", "The learned potential PET-OMat, screening and relaxations of candidate slabs, 3 runs (at most 128 atoms): from 75 s (1 face) to 15 min (14 faces) on 16 vCPUs (AMD EPYC), summing to 18 min.", "r²SCAN relaxation in a fixed cell, 6 runs (cell with vacuum): from 69 s (32 atoms, 9 k-points, 7 steps) to 23 min (160 atoms, 4 k-points, 6 steps) on 16 vCPUs, summing to 39 min.", "r²SCAN single point, 7 runs: from 10 s (16 atoms, 60 k-points) to 39 s (32 atoms, 12 k-points, cell with vacuum) on 4 vCPUs (AMD EPYC), summing to 2.6 min.", "r²SCAN single point, 14 runs: from 8 s (16 atoms, 210 k-points) to 26 min (80 atoms, 70 k-points, cell with vacuum) on 16 vCPUs (AMD EPYC), summing to 55 min.", "r²SCAN single point with band energies, 3 runs (cell with vacuum): from 2.0 min (48 atoms, 30 k-points, bands at 29 k-points) to 44 min (160 atoms, 6 k-points, bands at 17 k-points) on 16 vCPUs (AMD EPYC), summing to 49 min.", "r²SCAN single point with band energies, 2 runs (16 atoms, bands at 1 k-point): 8 s (32 k-points) and 14 s (72 k-points) on 4 vCPUs (AMD EPYC).", "HSE06 single point with band energies (16 atoms, 72 k-points, bands at 3 k-points): 5.3 min on 16 vCPUs (Intel Xeon).", "HSE06 single point, 2 runs (32 atoms, cell with vacuum): 4.9 min (6 k-points) and 5.3 min (9 k-points) on 16 vCPUs (AMD EPYC).", "HSE06 single point (96 atoms, 4 k-points, cell with vacuum): 39 min on 32 vCPUs (AMD EPYC).", "Together these used 68 vCPU-hours.", "These runs were for 4 cuts of its faces together."]}}